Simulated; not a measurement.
{"formula": "Rb2Li2ZrO4", "space_group": "C2/m", "property": "band gap", "method": {"name": "HSE06, without phonons or spin–orbit coupling, but for the values that name the coupling", "program": "dft", "known_error": "In our tests on crystals other than halides to which it gave 4 to 6 eV, HSE06 missed 14 measured band gaps by 0.4 eV on average, nearly always too narrow, and 28 edges of absorption by as much, either way."}, "notes": ["Coordinates of k are in the reciprocal axes of the conventional cell."], "values": {"band_gap_eV": 5.1, "gap_type": "indirect", "valence_top_at": "zone-boundary point k = (1, 0, −0.5)", "conduction_bottom_at": "zone-boundary point k = (1, 0, 0)", "least_direct_gap_eV": 5.28, "least_direct_gap_at": "zone-boundary point k = (1, 0, 0)", "band_gap_with_spin_orbit_eV": 5.1}, "structure": {"cell": {"a": 12.209, "b": 3.336, "c": 6.493, "beta": 109.39}, "sites": [["Rb", "4i", 0.1418, 0, 0.5661], ["Li", "4i", 0.3187, 0, 0.0171], ["Zr", "2a", 0, 0, 0], ["O", "4i", 0.1828, 0, 0.1246], ["O", "4i", 0.483, 0, 0.2006]], "relaxed_in": "r²SCAN", "starting_structure": "a calculated one from the Alexandria database"}, "ground_state": {"method": "r²SCAN", "program": "dft", "energy_above_hull_meV_per_atom": 18, "band_gap_eV": 4.09, "magnetic_order": "none"}, "notes_on_the_results": {"notes": ["Spin–orbit coupling doesn't change the gap in r²SCAN on this structure, and so is taken not to change HSE06's."]}, "run_times": {"this_property": ["HSE06 single point with band energies (9 atoms, 48 k-points, bands at 3 k-points): 11 s on 16 vCPUs (Intel Xeon).", "r²SCAN+SOC single point with band energies (9 atoms, 80 k-points, with a search for the band edges over many further k-points): 15 s on 16 vCPUs (Intel Xeon).", "Together these used 6.9 vCPU-minutes.", "Of these, the runs added for a study of the band edges with spin–orbit coupling (methods run: r²SCAN+SOC) used 4.0 vCPU-minutes.", "A calculation may also rest on runs that weren't added for it."]}}